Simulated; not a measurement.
{"formula": "Tl(IO3)3", "space_group": "R-3", "property": "electronic permittivity and Born charges", "method": {"name": "HSE06 perturbation theory, with the ions held, on the structure from r²SCAN+rVV10", "program": "dft", "known_error": "In our tests of HSE06 on 19 crystals without moments, the electronic permittivity was typically 2% from the measured one, and at worst 35% too low."}, "notes": ["The indices and the reflectance, at normal incidence, hold well below the gap and above the vibrations, and the polarisability is by Clausius and Mossotti's relation. A single permittivity is a mean over directions, and the single index and the reflectance follow from the mean electronic permittivity. The principal indices are listed lowest first, and the birefringence is their spread.", "Tensors have x along a and y in the plane of a and b, and a Born tensor is that of the atom at its site's listed position, with a row for each direction of the field. An element's sites are numbered in the structure's order.", "The structure's stability wasn't tested in HSE06.", "The values leave out spin–orbit coupling.", "The remaining notes are on the crystal's structure and ground state.", "The gap in r²SCAN+rVV10 is typically 20 to 30% too narrow, by our tests."], "values": {"electronic_permittivity": 4.02, "refractive_index": 2.0, "principal_refractive_indices": [1.889, 2.059, 2.059], "birefringence": 0.17, "reflectance_below_the_gap": 0.112, "electronic_polarisability_Å3_per_formula_unit": 23.6, "electronic_permittivity_tensor": [[4.24, 0, 0], [0, 4.24, 0], [0, 0, 3.57]], "born_charges_e": [{"site": "Tl", "mean": 4.1, "tensor": [[4.8, -0.43, 0], [0.43, 4.8, 0], [0, 0, 2.7]]}, {"site": "I", "mean": 3.93, "tensor": [[4.78, 0.95, -0.58], [0.42, 3.6, 0.72], [-0.8, 0.11, 3.41]]}, {"site": "O1", "mean": -1.93, "tensor": [[-1.82, 0.99, -0.03], [0.67, -2.6, -0.33], [-0.32, 0.2, -1.37]]}, {"site": "O2", "mean": -1.69, "tensor": [[-1.42, -0.53, -0.17], [-0.69, -1.74, -1.18], [-0.23, -0.4, -1.92]]}, {"site": "O3", "mean": -1.67, "tensor": [[-1.78, 0.67, 0.25], [1.4, -2.21, -0.49], [0.03, -0.25, -1.02]]}]}, "structure": {"cell": {"a": 9.829, "c": 14.155}, "sites": [["Tl", "6c", 0, 0, 0.1751], ["I", "18f", 0.0033, 0.2958, 0.5837], ["O", "18f", 0.0379, 0.1914, 0.2779], ["O", "18f", 0.0357, 0.7546, 0.5407], ["O", "18f", 0.0522, 0.2101, 0.9113]], "relaxed_in": "r²SCAN+rVV10", "starting_structure": "a calculated one from the Materials Project"}, "ground_state": {"method": "r²SCAN+rVV10", "program": "dft", "energy_above_hull_meV_per_atom": 0, "magnetic_order": "none"}, "run_times": {"this_property": ["HSE06 single point (26 atoms, 3×3×3 k-mesh): 23 s on 16 vCPUs (AMD EPYC).", "HSE06 DFPT permittivity and Born charges with their ground state (26 atoms, 3×3×3 k-mesh, further k-points of its own for the field's response): 99 s on 32 vCPUs (Intel Xeon).", "Together these used 59 vCPU-minutes."]}}